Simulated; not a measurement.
{"series": "OH replaced by Br, on a rearranged form of hydroxylated β-Ga₂O₃(010), with terminal OH and bridging OH", "what_changes": "the coverage", "about": "These values are gathered from the members' own records, and the series may have further members that aren't given here. A pair of members is compared in the methods that have both. The methods disagree on it if two put it in opposite orders, each by more than any stated margin, and it's otherwise too close to tell if one is within that margin. Signs are counted likewise. A percentage is null where the mean size is within the margin. Agreement between methods doesn't show that they're right.", "quantities": [{"quantity": "the mean energy of OH(surface) + HBr(g) → Br(surface) + H₂O(g), in eV", "methods_and_checks": ["r²SCAN+rVV10, on the lowest structures that a search on learned potentials and DFT's relaxations found. A mean or a change counts from the starting surface. RPBE, rev-vdW-DF2 and HSE06 are single points on the r²SCAN+rVV10 structures and lattice, and of those only rev-vdW-DF2 has dispersion. The cell keeps the untreated lattice, so a modified layer can be strained. Energies have no zero-point, thermal or spin–orbit terms, and none is a barrier. These values haven't been checked against measurements. The starting surface is a rearranged form, which a search with nothing added found below the surface as it was first made."], "members": [{"member": "0.7 per nm², or 1/2 for each (1×1) cell of the unreconstructed face", "note": "The added atoms lie on the surface, and break none of its back bonds. The starting surface had 1 H₂O more.", "r²SCAN+rVV10": -0.56, "RPBE": -0.61, "rev-vdW-DF2": -0.53, "HSE06": -0.61}, {"member": "2.2 per nm², or 3/2 for each (1×1) cell of the unreconstructed face", "note": "The added atoms lie on the surface, and break none of its back bonds. The starting surface had 1 H₂O more.", "r²SCAN+rVV10": -0.51, "RPBE": -0.48, "rev-vdW-DF2": -0.46, "HSE06": -0.53}, {"member": "5.1 per nm², or 7/2 for each (1×1) cell of the unreconstructed face", "note": "Back bonds broken in the cell, besides those of the atoms that were exchanged: 11 (1 of them to the starting surface's bridging OH, NHₓ or F). Added atoms that lie beneath a neighbour: 0. Atoms other than H, N, O, S and halogens that lie over 1.2 Å from the starting places that they best match: 7 Ga (up to 2.0 Å). New bonds among the surface's own atoms: 7 Ga–O. These changes count from the rearranged start. Of the back bonds of the surface as it was first made it breaks fewer (none), so some may only undo that rearrangement. New bonds to the starting surface's terminal groups aren't counted, though those can take part. The starting surface had 3 H₂O more.", "r²SCAN+rVV10": -0.38, "RPBE": -0.4, "rev-vdW-DF2": -0.4, "HSE06": -0.39}, {"member": "7.3 per nm², or 5 for each (1×1) cell of the unreconstructed face", "note": "Back bonds broken in the cell, besides those of the atoms that were exchanged: 9 (1 of them to the starting surface's bridging OH, NHₓ or F). Added atoms that lie beneath a neighbour: 0. Atoms other than H, N, O, S and halogens that lie over 1.2 Å from the starting places that they best match: 7 Ga (up to 1.9 Å). New bonds among the surface's own atoms: 6 Ga–O. These changes count from the rearranged start. Of the back bonds of the surface as it was first made it breaks fewer (none), so some may only undo that rearrangement. New bonds to the starting surface's terminal groups aren't counted, though those can take part. The starting surface had 3 H₂O more.", "r²SCAN+rVV10": -0.2, "RPBE": -0.16, "rev-vdW-DF2": -0.22, "HSE06": -0.18}], "agreement": {"margin": 0.03, "all methods": {"on_each_member's_sign": {"agree": 4, "disagree": 0}, "on_each_pair's_order": {"agree": 6, "disagree": 0}}, "RPBE against r²SCAN+rVV10": {"on_each_member's_sign": {"agree": 4, "disagree": 0}, "on_each_pair's_order": {"agree": 6, "disagree": 0}, "mean_difference": 0.0, "mean_absolute_difference_as_percent_of_the_mean_size": 8.5, "mean_absolute_difference_in_changes_between_members_as_percent_of_their_mean_size": 26.4}, "rev-vdW-DF2 against r²SCAN+rVV10": {"on_each_member's_sign": {"agree": 4, "disagree": 0}, "on_each_pair's_order": {"agree": 6, "disagree": 0}, "mean_difference": 0.01, "mean_absolute_difference_as_percent_of_the_mean_size": 7.3, "mean_absolute_difference_in_changes_between_members_as_percent_of_their_mean_size": 21.5}, "HSE06 against r²SCAN+rVV10": {"on_each_member's_sign": {"agree": 4, "disagree": 0}, "on_each_pair's_order": {"agree": 6, "disagree": 0}, "mean_difference": -0.015, "mean_absolute_difference_as_percent_of_the_mean_size": 6.1, "mean_absolute_difference_in_changes_between_members_as_percent_of_their_mean_size": 18.2}}}, {"quantity": "the rise of the vacuum level over the slab's inside, in eV", "methods_and_checks": [{"for": ["0.7 per nm², or 1/2 for each (1×1) cell of the unreconstructed face", "2.2 per nm², or 3/2 for each (1×1) cell of the unreconstructed face"], "about": "r²SCAN+rVV10, on the lowest structures that a search on learned potentials and DFT's relaxations found. A mean or a change counts from the starting surface. RPBE, rev-vdW-DF2 and HSE06 are single points on the r²SCAN+rVV10 structures and lattice, and of those only rev-vdW-DF2 has dispersion. The cell keeps the untreated lattice, so a modified layer can be strained. Energies have no zero-point, thermal or spin–orbit terms, and none is a barrier. These values haven't been checked against measurements. The starting surface is a rearranged form, which a search with nothing added found below the surface as it was first made."}, {"for": ["5.1 per nm², or 7/2 for each (1×1) cell of the unreconstructed face", "7.3 per nm², or 5 for each (1×1) cell of the unreconstructed face"], "about": "r²SCAN+rVV10, on the lowest structures that a search on learned potentials and DFT's relaxations found. A mean or a change counts from the starting surface. RPBE, rev-vdW-DF2 and HSE06 are single points on the r²SCAN+rVV10 structures and lattice, and of those only rev-vdW-DF2 has dispersion. The cell keeps the untreated lattice, so a modified layer can be strained. Energies have no zero-point, thermal or spin–orbit terms, and none is a barrier. These values haven't been checked against measurements. The starting surface is a rearranged form, which a search with nothing added found below the surface as it was first made. A rebuilt layer's shift of levels depends on the structure that its search ended in, which all the methods share. In 76 such layers a second search moved it by a mean 22% (0.24 eV) in r²SCAN+rVV10, and by up to 2 eV, with a change of sign. It moved 78 plain overlayers' shifts by a mean 4%, and seven of those by 0.05 to 0.5 eV."}], "members": [{"member": "0.7 per nm², or 1/2 for each (1×1) cell of the unreconstructed face", "r²SCAN+rVV10": 0.44, "RPBE": 0.44, "rev-vdW-DF2": 0.4, "HSE06": 0.46}, {"member": "2.2 per nm², or 3/2 for each (1×1) cell of the unreconstructed face", "r²SCAN+rVV10": 0.75, "RPBE": 0.74, "rev-vdW-DF2": 0.69, "HSE06": 0.76}, {"member": "5.1 per nm², or 7/2 for each (1×1) cell of the unreconstructed face", "r²SCAN+rVV10": 1.6, "RPBE": 1.57, "rev-vdW-DF2": 1.47, "HSE06": 1.62}, {"member": "7.3 per nm², or 5 for each (1×1) cell of the unreconstructed face", "r²SCAN+rVV10": 2.02, "RPBE": 1.96, "rev-vdW-DF2": 1.86, "HSE06": 2.05}], "agreement": {"margin": 0.03, "all methods": {"on_each_member's_sign": {"agree": 4, "disagree": 0}, "on_each_pair's_order": {"agree": 6, "disagree": 0}}, "RPBE against r²SCAN+rVV10": {"on_each_member's_sign": {"agree": 4, "disagree": 0}, "on_each_pair's_order": {"agree": 6, "disagree": 0}, "mean_difference": -0.025, "mean_absolute_difference_as_percent_of_the_mean_size": 2.1, "mean_absolute_difference_in_changes_between_members_as_percent_of_their_mean_size": 3.6}, "rev-vdW-DF2 against r²SCAN+rVV10": {"on_each_member's_sign": {"agree": 4, "disagree": 0}, "on_each_pair's_order": {"agree": 6, "disagree": 0}, "mean_difference": -0.0975, "mean_absolute_difference_as_percent_of_the_mean_size": 8.1, "mean_absolute_difference_in_changes_between_members_as_percent_of_their_mean_size": 7.7}, "HSE06 against r²SCAN+rVV10": {"on_each_member's_sign": {"agree": 4, "disagree": 0}, "on_each_pair's_order": {"agree": 6, "disagree": 0}, "mean_difference": 0.02, "mean_absolute_difference_as_percent_of_the_mean_size": 1.7, "mean_absolute_difference_in_changes_between_members_as_percent_of_their_mean_size": 1.1}}}, {"quantity": "the energy to take off GaBr₃(g), in eV", "methods_and_checks": ["r²SCAN+rVV10. Each value is one local removal from the lowest structure that a search found, with ligands from within 5 Å. What stays behind was only relaxed, so a value is an upper bound, and can jump by several eV between members with the atom that was within reach and how well its hole heals. All the methods share those structures, so their agreement doesn't make such a jump a trend in etching. None has been checked against a measurement. RPBE, rev-vdW-DF2 and HSE06 are single points on the r²SCAN+rVV10 structures and lattice, and of those only rev-vdW-DF2 has dispersion. The cell keeps the untreated lattice, so a modified layer can be strained. Energies have no zero-point, thermal or spin–orbit terms, and none is a barrier."], "members": [{"member": "5.1 per nm², or 7/2 for each (1×1) cell of the unreconstructed face", "note": "Bonds cut: 4 Ga–O and 2 Ga–Br. It had 1 of its 3 ligands, and took 2 from other atoms.", "r²SCAN+rVV10": 4.38, "RPBE": 1.4, "rev-vdW-DF2": 3.57, "HSE06": 3.04}, {"member": "7.3 per nm², or 5 for each (1×1) cell of the unreconstructed face", "note": "Bonds cut: 4 Ga–O and 2 Ga–Br. It had 1 of its 3 ligands, and took 2 from other atoms.", "r²SCAN+rVV10": 3.39, "RPBE": 0.11, "rev-vdW-DF2": 2.65, "HSE06": 1.96}], "agreement": {"margin": 0.03, "all methods": {"on_each_member's_sign": {"agree": 2, "disagree": 0}, "on_each_pair's_order": {"agree": 1, "disagree": 0}}, "RPBE against r²SCAN+rVV10": {"on_each_member's_sign": {"agree": 2, "disagree": 0}, "on_each_pair's_order": {"agree": 1, "disagree": 0}, "mean_difference": -3.13, "mean_absolute_difference_as_percent_of_the_mean_size": 80.6, "mean_absolute_difference_in_changes_between_members_as_percent_of_their_mean_size": 30.3}, "rev-vdW-DF2 against r²SCAN+rVV10": {"on_each_member's_sign": {"agree": 2, "disagree": 0}, "on_each_pair's_order": {"agree": 1, "disagree": 0}, "mean_difference": -0.775, "mean_absolute_difference_as_percent_of_the_mean_size": 19.9, "mean_absolute_difference_in_changes_between_members_as_percent_of_their_mean_size": 7.1}, "HSE06 against r²SCAN+rVV10": {"on_each_member's_sign": {"agree": 2, "disagree": 0}, "on_each_pair's_order": {"agree": 1, "disagree": 0}, "mean_difference": -1.39, "mean_absolute_difference_as_percent_of_the_mean_size": 35.6, "mean_absolute_difference_in_changes_between_members_as_percent_of_their_mean_size": 9.1}}}]}